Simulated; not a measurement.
{"formula": "HgZnS2", "space_group": "P-4m2", "property": "refractive index and optical absorption", "method": {"name": "r²SCAN by independent particles, moved to HSE06's gap, without excitons, local fields, phonons or spin–orbit coupling", "program": "dft", "known_error": "In our tests on 54 crystals with direct gaps over 1.2 eV, it missed the refractive index measured below the gap by 3% on average, while Abbe numbers were about a quarter too high, and absorption near the edge was often only half the measured."}, "notes": ["If p, d or f levels of Hg form a band edge, spin–orbit coupling mixes them, which can shrink the spread between polarisations.", "The onsets share the error of HSE06's gap. In our tests on 150 semiconductors to which it gave 1 to 4 eV, HSE06 missed the measured gap by 0.3 eV on average, and was up to about 1 eV too narrow in ionic ones."], "caution": "The crystal's structure or ground state is in some doubt; see the notes after the results.", "structure": {"cell": {"a": 3.962, "c": 5.75}, "sites": [["Hg", "1a", 0, 0, 0], ["Zn", "1c", 0.5, 0.5, 0.5], ["S", "2g", 0, 0.5, 0.2797]], "relaxed_in": "r²SCAN", "starting_structure": "a calculated one from the Open Quantum Materials Database"}, "values": {"refractive_index_at_long_wavelengths": 2.55, "electronic_permittivity": 6.51, "refractive_index_at_589_nm": 2.78, "refractive_index_at_589_nm_by_polarisation": {"across c": 2.72, "along c": 2.9}, "birefringence_at_long_wavelengths": 0.04, "birefringence_at_589_nm": 0.182, "abbe_number": null, "onset_of_direct_absorption_at_1_per_μm_eV": 1.57, "onset_above_band_gap_eV": 0.03, "onset_of_direct_absorption_at_10_per_μm_eV": 2.9, "direct_absorption_at_589_nm_per_μm": 5.3, "efficiency_of_an_ideal_solar_cell_0.5_μm_thick_by_direct_absorption_percent": 29.6}, "ground_state": {"method": "r²SCAN", "program": "dft", "energy_above_hull_meV_per_atom": 34, "magnetic_order": "none"}, "notes_on_the_results": {"notes": ["Every transition is moved up by 0.63 eV, which makes the least direct gap 1.54 eV, as in HSE06. That is also its band gap.", "The transition across r²SCAN's least direct gap, at Γ, is allowed: its Kane energy 2|p|²/m is 5.3 eV, as a mean over polarisations (7.9 across c and 0.00 along c). That is summed over the 2 transitions within about 0.03 eV of the lowest.", "Some polarisation reaches 1 per μm at 1.55 eV, and at 1.89 eV all of them do, a spread of 0.34 eV. By axis, it is first reached at 1.55 eV across c and 1.89 eV along c.", "Up to 9 eV, the mean ε₂, smoothed, has peaks of 6.7 at 4.0 eV, 5.3 at 5.7 eV, 9.8 at 6.9 eV and 8.7 at 8.1 eV.", "Light of 589 nm lies above the direct gap, so the index there is the real part of a complex one, which we haven't tested and which can change fast with the wavelength. The mean index doesn't rise from 656 nm to 486, where it is 2.80 and 2.78, so it has no Abbe number.", "Sunlight (AM1.5G) offers 27.8 mA/cm² above the band gap of 1.54 eV, of which a film 500 nm thick on a mirror, with no reflection at its front, absorbs 26.0. With only the radiative loss of a perfect absorber with that gap, a film's efficiency would be 29.6%.", "The remaining notes are on the crystal's structure and ground state.", "Learned potentials relaxed some other structures of this formula and put them higher, and DFT didn't calculate them, so one may still be lower.", "Without spin–orbit coupling, a narrow gap in r²SCAN of a compound of Sb, Te, Hg or Tl can be too wide as well as too narrow."]}, "run_times": {"this_property": ["HSE06 single point with band energies (4 atoms, 245 k-points, bands at 2 k-points): 29 s on 16 vCPUs (AMD EPYC).", "r²SCAN single point with independent-particle optics, 2 runs (4 atoms, 384 k-points): 4 s (1 k-point for the optics, 7 empty bands) and 82 s (18 empty bands) on 4 vCPUs (AMD EPYC).", "Together these used 13 vCPU-minutes."]}}